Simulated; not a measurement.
{"formula": "Na5CuAs2", "space_group": "P6_3/mmc", "property": "relaxed structure and formation energy", "method": {"name": "r²SCAN", "program": "dft", "known_error": "On compounds other than oxides and halides in our tests, it missed measured formation enthalpies by 0.06 eV per atom and volumes by 1.6% on average. Its competing phases and elements may have used any of our builds. Put on one zero, their energies agreed within 0.13 meV per atom in nine of ten, but about one magnetic run in fifty ended in another state."}, "notes": ["A learned potential took the relaxation's first steps, and DFT finished it. No distortion of lower symmetry was looked for, except any that an order of spins or orbitals brings, so the crystal may be unstable against one.", "The hull is built from a list of measured and predicted phases of these elements, in the same method. Most of those were relaxed by a learned potential and then loosely by DFT, which in a few left the potential's cell as it was.", "In our tests the cohesive energies of 22 transition metals missed by 0.4 eV per atom on average, and a compound carries its elements' errors in proportion.", "A label such as Na1 counts that element's sites, in the structure's order.", "The formation energy is relative to bcc Na, fcc Cu and black As (not its usual form).", "Our list of phases has no other structure of this formula, so none was compared."], "values": {"formation_energy_eV_per_atom": -0.49, "energy_above_hull_meV_per_atom": 19, "cohesive_energy_eV_per_atom": 2.37, "band_gap_eV": 0.75, "gap_is_direct": true, "least_direct_gap_eV": 0.75, "density_g_per_cm3": 2.86, "volume_Å3_per_atom": 23.84, "magnetic_order": "none", "dimensions_of_bonding": 3, "is_polar": false, "nearest_neighbours_Å": {"Cu–As": 2.27, "Na–Cu": 2.92, "Na–As": 2.94}, "neighbours": {"Na1": "3 Cu at 2.92 Å and 8 Na (2 at 3.42 and 6 at 3.47 Å)", "Na2": "3 As at 2.94 Å, 6 Na (3 at 3.30 and 3 at 3.47 Å) and 3 Cu at 3.47 Å", "Na3": "4 As (1 at 2.94 and 3 at 3.14 Å) and 7 Na (3 at 3.30 and 4 at 3.42 Å) [NaAs₄ tetrahedron]", "Cu": "2 As at 2.27 Å (180° apart) and 3 Na at 2.92 Å", "As": "1 Cu at 2.27 Å and 7 Na (4 at 2.94 and 3 at 3.14 Å) [AsCuNa₇ cube]"}, "lowest_mixture_of_other_formulas": [{"formula": "Na3As", "space_group": "P6_3/mmc", "share_of_atoms": 0.5, "formation_energy_eV_per_atom": -0.551, "structure_is_from": "the Materials Project"}, {"formula": "Na2CuAs", "space_group": "Cmcm", "share_of_atoms": 0.5, "formation_energy_eV_per_atom": -0.467, "structure_is_from": "the Materials Project"}], "energy_above_that_mixture_meV_per_atom": 19}, "structure": {"cell": {"a": 5.051, "c": 17.265}, "sites": [["Na", "2c", "1/3", "2/3", 0.25], ["Na", "4e", 0, 0, 0.1413], ["Na", "4f", "1/3", "2/3", 0.0518], ["Cu", "2d", "1/3", "2/3", 0.75], ["As", "4f", "1/3", "2/3", 0.6186]], "relaxed_in": "r²SCAN", "before_relaxation": {"source": "a calculated one, made by putting other elements into a structure from the Materials Project or the Crystallography Open Database and relaxing it with the learned potential PET-OMat", "space_group": "P6_3/mmc", "cell": {"a": 5.105, "c": 17.448}, "sites": [["Na", "2c", "1/3", "2/3", 0.25], ["Na", "4e", 0, 0, 0.1415], ["Na", "4f", "1/3", "2/3", 0.0519], ["Cu", "2d", "1/3", "2/3", 0.75], ["As", "4f", "1/3", "2/3", 0.6184]]}}, "notes_on_the_results": {"notes": ["Through its 3 As, Na2 shares edges with 3 Na, and corners with 12 Na (Na–As–Na 98 to 166°). Through its 4 As, Na3 shares edges with 6 Na, and corners with 12 Na (Na–As–Na 98 to 166°). That count leaves out Cu.", "The relaxed crystal is itself among the listed phases, one built by analogy with a form of K₅CuAs₂.", "No moments survive from a start with parallel spins.", "The band gap is direct, at Γ.", "At its size, the gap in r²SCAN is typically 20 to 40% too narrow, by our tests, and can be under half the real one."]}, "run_times": {"relaxation_and_ground_state": ["The learned potential PET-MAD, first guess at the structure, which DFT may not use (16 atoms): 8 s on 4 vCPUs (AMD EPYC).", "r²SCAN single point, 3 runs (16 atoms): from 15 s (192 k-points) to 28 s (256 k-points) on 4 vCPUs (Intel Xeon), summing to 60 s.", "r²SCAN relaxation (16 atoms, 72 k-points, 5 steps): 8 s on 16 vCPUs (Intel Xeon).", "r²SCAN single point with band energies (16 atoms, 72 k-points, bands at 63 k-points): 8 s on 16 vCPUs (Intel Xeon).", "r²SCAN single point with band energies (16 atoms, 72 k-points, bands at 3 k-points): 19 s on 4 vCPUs (Intel Xeon).", "Together these used 10 vCPU-minutes."]}}